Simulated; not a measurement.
{"formula": "Ba2Ca2BiPO", "space_group": "I4mm", "property": "refractive index and optical absorption", "method": {"name": "r²SCAN+rVV10 by independent particles, moved to HSE06's gap, without excitons, local fields, phonons or spin–orbit coupling", "program": "dft", "known_error": "In our test on PbTe, whose gap spin–orbit coupling nearly closes, this method falsely made it a solar cell of 28% efficiency."}, "notes": ["If p, d or f levels of Bi form a band edge, spin–orbit coupling mixes them, which can shrink the spread between polarisations.", "The onsets share the error of HSE06's gap. In our tests on 56 compounds of Tl, Pb or Bi, HSE06 without spin–orbit coupling missed the measured gap by 0.5 eV on average, and was usually too wide.", "Coordinates of k are in the reciprocal axes of the conventional cell.", "The remaining notes are on the crystal's structure and ground state.", "The ground state's two gaps alone don't show whether spin–orbit coupling has inverted the bands.", "Without spin–orbit coupling, the gap in r²SCAN+rVV10 of a compound of Pb, Bi or Po can be far wider than the real one, as it is in PbTe and Bi₂Te₃.", "With spin–orbit coupling a gap in r²SCAN+rVV10 is usually too narrow, unless the bands are inverted, so it needn't be nearer the real one than the gap without."], "caution": "Some of these results are doubtful; see the notes after them.", "values": {"refractive_index_at_long_wavelengths": 2.84, "electronic_permittivity": 8.09, "refractive_index_at_589_nm": 3.09, "refractive_index_at_589_nm_by_polarisation": {"across c": 3.09, "along c": 3.12}, "birefringence_at_long_wavelengths": 0.232, "birefringence_at_589_nm": 0.035, "abbe_number": null, "onset_of_direct_absorption_at_1_per_μm_eV": 0.88, "onset_above_band_gap_eV": 0.02, "onset_of_direct_absorption_at_10_per_μm_eV": 2.56, "direct_absorption_at_589_nm_per_μm": 6.7, "efficiency_of_an_ideal_solar_cell_0.5_μm_thick_by_direct_absorption_percent": 27.2}, "structure": {"cell": {"a": 4.769, "c": 17.398}, "sites": [["Ba", "2a", 0, 0, 0], ["Ba", "2a", 0, 0, 0.3401], ["Ca", "4b", 0, 0.5, 0.1563], ["Bi", "2a", 0, 0, 0.7905], ["P", "2a", 0, 0, 0.5407], ["O", "2a", 0, 0, 0.1526]], "relaxed_in": "r²SCAN+rVV10", "starting_structure": "a calculated one from the Open Quantum Materials Database"}, "ground_state": {"method": "r²SCAN+rVV10", "program": "dft", "energy_above_hull_meV_per_atom": 21, "magnetic_order": "none"}, "notes_on_the_results": {"notes": ["Spin–orbit coupling takes much of HSE06's gap, so this spectrum, which lacks it, may be far from the real one.", "Every transition is moved up by 0.27 eV, which makes the least direct gap 0.87 eV, as in HSE06. That is also its band gap.", "The transition across r²SCAN+rVV10's least direct gap, at the zone-boundary point k = (0, 0, 1), is allowed: its Kane energy 2|p|²/m is 2.39 eV, as a mean over polarisations (3.6 across c and 0.00 along c). That is summed over the 2 transitions within about 0.03 eV of the lowest.", "Some polarisation reaches 1 per μm at 0.87 eV, and at 1.70 eV all of them do, a spread of 0.82 eV. By axis, it is first reached at 0.87 eV across c and 1.70 eV along c.", "Up to 8 eV, the mean ε₂, smoothed, has peaks of 1.8 at 1.2 eV, 8.6 at 3.1 eV, 8.0 at 3.9 eV and 8.8 at 5.3 eV.", "Light of 589 nm lies above the direct gap, so the index there is the real part of a complex one, which we haven't tested and which can change fast with the wavelength. The mean index rises by 0.6600 from 656 to 486 nm, for an Abbe number of 3.2, which doesn't count, since the crystal absorbs at or near those wavelengths.", "Sunlight (AM1.5G) offers 52.1 mA/cm² above the band gap of 0.87 eV, of which a film 500 nm thick on a mirror, with no reflection at its front, absorbs 50.8. With only the radiative loss of a perfect absorber with that gap, a film's efficiency would be 27.2%.", "Spin–orbit coupling, which is left out, narrows the least direct gap by 0.51 eV, and may move the onsets by as much. The absorption at 589 nm could then be much stronger. A solar cell's efficiency could be far from this one.", "Spin–orbit coupling may invert these bands, which would make this spectrum's edge false."]}, "run_times": {"this_property": ["HSE06 single point (7 atoms, 72 k-points): 21 s on 16 vCPUs (AMD EPYC).", "r²SCAN+rVV10 single point with independent-particle optics, 2 runs (7 atoms, 243 k-points): 31 s (1 k-point for the optics, 32 empty bands) and 2.7 min (56 empty bands) on 4 vCPUs (AMD EPYC).", "Together these used 18 vCPU-minutes."]}}